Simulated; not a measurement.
{"formula": "LiPaPN", "space_group": "P4/nmm", "property": "effective masses", "method": {"name": "r²SCAN without spin–orbit coupling or phonons, as the bare bands' conductivity masses, averaged over each edge's carriers at 300 K", "program": "The DFT code and BoltzTraP2 26.3.1", "known_error": "We have no test on f bands, whose masses depend strongly on the functional."}, "notes": ["A carrier's mass is the harmonic mean over directions.", "The distance to the next band is the least at one k-point, among the states within 0.1 eV of the edge.", "Spin–orbit coupling splits a degenerate valence top, and can make the holes' density-of-states mass lighter.", "In reality an actinide's 5f bands are much changed by spin–orbit coupling and by correlation, which are left out, so the figures for any edge that is made of them are only a rough guide.", "The remaining notes are on the crystal's structure and ground state.", "Few compounds of Pa have been made, so a missing competing phase is likelier than usual.", "The ground state's two gaps alone don't show whether spin–orbit coupling has inverted the bands."], "caution": "Some of these results are doubtful; see the notes after them.", "structure": {"origin_choice": 2, "cell": {"a": 3.821, "c": 8.618}, "sites": [["Li", "2a", 0.75, 0.25, 0], ["Pa", "2c", 0.25, 0.25, 0.3572], ["P", "2c", 0.25, 0.25, 0.811], ["N", "2b", 0.75, 0.25, 0.5]], "relaxed_in": "r²SCAN", "starting_structure": "a calculated one from the Alexandria database"}, "values": {"electron_mass_mₑ": 0.8, "electron_masses_by_direction_mₑ": {"in the ab plane": 0.54, "along c": 25}, "electron_density_of_states_mass_mₑ": 1.2, "effective_density_of_conduction_states_at_300_K_per_cm3": 3.4e+19, "conduction_bottom_at": "Z", "distance_to_the_next_conduction_band_eV": 0.21, "hole_mass_mₑ": 0.33, "hole_masses_by_direction_mₑ": {"in the ab plane": 0.27, "along c": 0.58}, "hole_density_of_states_mass_mₑ": 0.62, "effective_density_of_valence_states_at_300_K_per_cm3": 1.2e+19, "valence_top_at": "Γ", "distance_to_the_next_valence_band_eV": 0.0}, "ground_state": {"method": "r²SCAN", "program": "dft", "energy_above_hull_meV_per_atom": 0, "magnetic_order": "none"}, "notes_on_the_results": {"notes": ["Two bands meet at the valence top, to within 5 meV.", "Spin–orbit coupling may invert these bands, which would make these masses false.", "The remaining notes are on the crystal's structure and ground state.", "In r²SCAN, a gap as narrow as this crystal's is often half the real one, or less."]}, "run_times": {"this_property": ["r²SCAN single point with band energies, 4 runs (8 atoms, 192 k-points): from 9 s (bands at 50 k-points) to 22 s (bands at 204 k-points) on 4 vCPUs, summing to 49 s.", "r²SCAN single point with band energies, 2 runs (8 atoms, 192 k-points, bands at 320 k-points): 5 to 6 s each on 16 vCPUs (AMD EPYC).", "BoltzTraP2, band interpolation and Boltzmann transport (8 atoms, 4 bands, 411 irreducible k-points): 13 s on 4 vCPUs (Intel Xeon).", "Together these used 7.1 vCPU-minutes."]}}